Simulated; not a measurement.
{"formula": "MgZn7O8", "space_group": "P3m1", "property": "surface energy and band edges", "of": {"face": "(1 0 -1 0)", "terminations": ["Zn2O2, with MgZnO2 at 0.93 Å beneath it as cut", "Zn2O2, with Zn2O2 at 0.94 Å and MgZnO2 at 2.81 Å beneath it as cut"]}, "method": {"name": "r²SCAN on a slab, with HSE06 for the band edges that are marked so", "program": "dft", "known_error": "In our tests on ten faces, ionisation energies were on average 0.4 eV off in HSE06 and 0.8 in r²SCAN, and up to 1.1 and 1.7 too low (MgO), and seven faces' affinities 0.3 and 0.4 eV off on average, and up to 0.9 and 1.2; the surface energy is untested."}, "notes": ["The band edges are the crystal's own, and leave out the face's states in the gap, which either side may hold.", "The cut breaks 11.9 Zn–O (1.97 Å) bonds per nm², for the two new faces together.", "The slab's two sides differ, so its energy and stress are their means, and any pair of numbers is in the order of the terminations.", "The slab is bare and stoichiometric. A learned potential (PET-OMat) chose its cut and starting positions, from which r²SCAN relaxed it, with its middle held. A reconstruction may have been missed.", "The remaining notes are on the crystal's structure and ground state.", "The gap of an oxide of Zn, Cd, In or tetravalent Sn in r²SCAN is often half the real one."], "caution": "Some of these results are doubtful; see the notes after them.", "structure": {"cell": {"a": 6.478, "c": 5.199}, "sites": [["Mg", "1a", 0, 0, 0], ["Zn", "1b", "1/3", "2/3", 0.4987], ["Zn", "3d", 0.5007, 0.4993, 0.998], ["Zn", "3d", 0.8332, 0.1668, 0.5005], ["O", "1a", 0, 0, 0.3792], ["O", "1b", "1/3", "2/3", 0.8799], ["O", "3d", 0.5001, 0.4999, 0.3796], ["O", "3d", 0.8342, 0.1658, 0.8809]], "relaxed_in": "r²SCAN", "starting_structure": "a calculated one from the Materials Project", "slab": {"atoms": 48, "thickness_A": 16.8, "surface_cell": {"a": 5.2, "b": 6.48, "gamma": 90.0}}}, "values": {"mean_surface_energy_J_per_m2": 1.13, "ionisation_energy_eV": [6.32, 6.24], "electron_affinity_eV": [4.78, 4.69], "ionisation_energy_hse06_eV": [7.12, 7.05], "electron_affinity_hse06_eV": [4.3, 4.23], "filled_surface_states_above_valence_top_eV": 0.4, "mean_tensile_surface_stress_averaged_over_directions_N_per_m": -1.5, "outer_atoms_move_out_from_slab_middle_A": [{"Zn": -0.33, "O": -0.05}, {"O": -0.03, "Zn": -0.31}]}, "ground_state": {"method": "r²SCAN", "program": "dft", "energy_above_hull_meV_per_atom": 12, "magnetic_order": "none"}, "notes_on_the_results": {"notes": ["The surface stress isn't converged with thickness: a thinner slab gives -1.1 N/m.", "Another cut of this face gives 1.19 J/m², as the mean of its two sides."]}, "run_times": {"this_property": ["The learned potential PET-OMat, first guess at the structure, which DFT may not use (16 atoms): 9 s on 4 vCPUs (Intel Xeon).", "The learned potential PET-OMat, screening and relaxations of candidate slabs, 3 runs (at most 128 atoms): from 43 s (1 face) to 7.8 min (12 faces) on 16 vCPUs, summing to 9.6 min.", "r²SCAN single point, 18 runs (cell with vacuum): from 20 s (48 atoms, 16 k-points) to 1.8 min (128 atoms, 8 k-points) on 16 vCPUs (AMD EPYC), summing to 14 min.", "r²SCAN single point, 8 runs: from 14 s (16 atoms, 80 k-points) to 2.9 min (80 atoms, 8 k-points, cell with vacuum) on 4 vCPUs, summing to 5.5 min.", "r²SCAN relaxation in a fixed cell, 2 runs (32 atoms, 12 k-points, cell with vacuum, 4 steps): 28 to 46 s each on 4 vCPUs.", "r²SCAN relaxation in a fixed cell, 10 runs (cell with vacuum): from 27 s (48 atoms, 12 k-points, 5 steps) to 75 s (128 atoms, 4 k-points, 5 steps) on 16 vCPUs, summing to 8.2 min.", "r²SCAN single point with band energies, 6 runs (bands at 22 k-points, cell with vacuum): from 51 s (48 atoms, 16 k-points) to 4.8 min (128 atoms, 8 k-points) on 16 vCPUs (AMD EPYC), summing to 15 min.", "r²SCAN single point with band energies, 2 runs (16 atoms, bands at 1 k-point): 12 s (60 k-points) and 12 s (48 k-points) on 4 vCPUs (AMD EPYC).", "HSE06 single point (16 atoms, 60 k-points): 14 s on 16 vCPUs (AMD EPYC).", "HSE06 single point, 6 runs (cell with vacuum): from 2.9 min (32 atoms, 6 k-points) to 33 min (80 atoms, 3 k-points) on 16 vCPUs (AMD EPYC), summing to 1.9 h.", "Together these used 43 vCPU-hours.", "These runs were for 6 cuts of its faces together."]}}